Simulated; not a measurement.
{"formula": "Zn4SeS3", "space_group": "R3m", "property": "point defect", "of": {"defect": "interstitial Se"}, "method": {"name": "HSE06 supercell at one k-point, with the atoms held where r²SCAN left them after a search in PBEsol, and corrected for its size", "program": "VASP 6.6.1, with our DFT code for the band gap and the permittivities, and pydefect 0.10.1 for the correction", "known_error": "This sort of defect wasn't checked systematically, but donors' levels deeper than 0.1 eV were 0.3 eV from measured ones on average, and anion vacancies' 0.5 eV."}, "notes": ["Each charge's spin was chosen in PBEsol, at a k-point that splits degenerate levels, so a higher one may be the true one. Only its likeliest places were calculated, so a lower one may have been missed. Only the nearest neighbours are listed, so longer bonds may be left out.", "The remaining notes are on the crystal's structure and ground state.", "The gap in r²SCAN is typically 20 to 30% too narrow, by our tests."], "caution": "Some of these results are doubtful; see the notes after them.", "values": {"host_band_gap_eV": 2.72, "stable_charges": [2, 1, 0], "transition_levels": [{"charges": "+2/+1", "above_valence_band_eV": 0.25, "below_conduction_band_eV": 2.47}, {"charges": "+1/0", "above_valence_band_eV": 0.37, "below_conduction_band_eV": 2.34}]}, "structure": {"cell": {"a": 3.859, "c": 37.837}, "sites": [["Zn", "3a", 0, 0, 0], ["Zn", "3a", 0, 0, 0.2445], ["Zn", "3a", 0, 0, 0.4963], ["Zn", "3a", 0, 0, 0.748], ["Se", "3a", 0, 0, 0.3092], ["S", "3a", 0, 0, 0.0615], ["S", "3a", 0, 0, 0.558], ["S", "3a", 0, 0, 0.8097]], "relaxed_in": "r²SCAN", "starting_structure": "a calculated one from the Alexandria database"}, "ground_state": {"method": "r²SCAN", "program": "our DFT code", "energy_above_hull_meV_per_atom": 10, "magnetic_order": "none"}, "notes_on_the_results": {"notes": ["Charges from +2 to −2 were calculated, in a supercell of 56 atoms whose images lie 10.2 Å apart. There, at one mean-value k-point, away from Γ, VASP relaxed 23 defect structures with PBEsol, and then, with r²SCAN, the best at each charge that the defect held. A relaxation stops, often at its first step in the second functional, once it is predicted to gain under 4 meV more in the first or 8 meV in the second, and that gain is counted. One that runs out of steps may have up to 50 meV left. The size correction (after Kumagai and Oba) uses a static permittivity of 8.8.", "VASP then ran HSE06 on four of the defect's structures and on the perfect cell, with the atoms held. Those are the states that were stable in r²SCAN or might become so, and the hybrid hasn't tested any other charge. The valence-band top is the perfect cell's highest level, moved by r²SCAN's step from its k-point to the true top, and the gap of 2.7 eV is HSE06's by our DFT code.", "As the Fermi level rises through the gap, the defect's charge goes from +2 to +1, then 0. (+2/+1) lies 0.25 eV above the valence-band top and 2.47 eV below the conduction-band bottom. (+1/0) lies 0.37 eV above the valence-band top and 2.34 eV below the conduction-band bottom. No negative state was found to be stable in the gap (though the crossing (0/−2) lies only 0.34 eV inside the conduction band).", "Counting from the valence-band top, the study from r²SCAN's energies, in the same gap, has (+2/+1) at 0.09 eV; (+1/0) at 0.40 eV.", "At a charge of 0, it has 1 Zn at 2.27 Å, 1 S at 2.39 Å and 1 Se at 2.58 Å, and one Zn atom has moved 0.8 Å away from it. At a charge of +1, with one unpaired electron and 83% of the atoms' spin on two Se and one S, it has 1 S at 2.30 Å, 1 Zn at 2.32 Å and 1 Se at 2.53 Å, and one Zn atom has moved 0.8 Å away from it. At a charge of +2, it has 1 Zn at 2.36 Å and 2 Se at 2.38 to 2.40 Å, and one Zn atom has moved 1.3 Å away from it.", "That near the valence-band top, and at so high a charge, (+2/+1) may not lie in the gap at all, given the error of the correction for the cell's size.", "The charge +1 is stable by only 0.06 eV, which is within this method's error, so it may not be stable at all. HSE06 often makes so wide a gap too narrow, by a few tenths of an eV or, in the widest, by over 2 eV, so levels may lie further from one edge or both than is given, and one just inside the true gap may be missed."]}, "run_times": {"this_property": ["Our DFT code, r²SCAN single point (8 atoms, 100 k-points): 6 s on 4 vCPUs (AMD EPYC).", "Our DFT code, HSE06 single point (8 atoms, 100 k-points): 10 min on 16 vCPUs (AMD EPYC).", "Our DFT code, r²SCAN single point with band energies (8 atoms, 128 k-points, bands at 4 k-points): 7 s on 4 vCPUs (Intel Xeon 6975P-C).", "Our DFT code, r²SCAN DFPT Γ-point phonons, permittivity and Born charges with their ground state (8 atoms, 98 k-points, 392-point k-mesh for the density and further k-points of its own for the field's response): 34 s on 16 vCPUs (AMD EPYC).", "pydefect, finite-size charge corrections, 22 runs: 2 to 3 s each on 4 vCPUs, summing to 53 s.", "Its runs, timed or not, include those on the perfect crystal, and the semilocal search for the defect's structures."]}}